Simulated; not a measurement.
{"material": "amorphous SiO₂/largely crystalline HfO₂ with an oxide layer of 50% Gd and 50% La", "family": "dipole layers between amorphous silica and largely crystalline hafnia", "design": {"dopant": "La", "codopant": "Gd", "share": 50}, "added_cations_1e14_per_cm2": {"Gd": 3.63, "La": 3.63}, "method": "Learned potentials made this structure. NEP89 quenched the two films, and PET-MAD relaxed them, and then, with every mass set to 25 u, melted the middle of the stack at 5000 K, held it at 3200 K for 4.5 ps, cooled it to 1400 K in 9 ps and then to 100 K, and relaxed it. r²SCAN in VASP at 420 eV (PAW, Γ point, dipole correction) then relaxed it for up to 12 steps, towards 0.12 eV/Å. Atoms tagged 0 stayed where the potentials put them, and those tagged 2 moved as one body. A threshold shift is the vacuum step of a blank, which is the same stack with a layer of HfO₂, less this stack's. The learned potential is poor for open 4f shells, so it melted Y in place of Gd, and only the DFT relaxation tells the two apart. There Gd is trivalent, with its 4f electrons held in the core, so their levels are left out of the gap. Our DFT code has no PAW file of Eu, Gd or Yb with 4f in the core, so VASP calculated these cells. The undoped ones are our DFT code's.", "check_against_measurements": "This method missed its check: for six elements, differences between mean shifts were 0.32 V off, where 0.25 was allowed and predicting no change gives 0.44. That supports a large change's direction, and not its size. The other quantities are unchecked. Measured with Gd alone, in other stacks: about −0.35 V from a cap of unknown dose, though +0.11 V without the gate's silicon overlayer (Caraveo-Frescas et al., Applied Physics Letters, 2012).", "limits": "There is no silicon channel, gate metal or fixed charge, and the layer was put at the interface by hand. The potentials have no explicit long-range electrostatics. PET-MAD's energies favour large dipoles more than r²SCAN's do, so it probably exaggerates differences between layers. The slab's free faces can set its gap. The melt's height is fixed by an assumed volume for each oxide, which the added thickness mostly repeats.", "note": "This is one small glass. Its step scatters from glass to glass by 0.6 to 1.2 V, depending on the layer, so only the mean of many is a prediction. A state's shares are of its weight inside VASP's PAW spheres, and another division would give other shares.", "zero_of_the_shifts": "The blank only adds HfO₂ to HfO₂, which should shift nothing, yet its vacuum step lies 0.26 ± 0.05 V from that of the stack with no layer, for an unknown cause. So the zero of these shifts is unsure by about that much, and those from the blank were mostly more negative than the measured ones.", "threshold_shift_of_all_cells_V": {"mean": -0.617, "standard_error": 0.077, "cells": 128, "mean_from_the_stack_with_no_layer": -0.352}, "r2SCAN": {"vacuum_step_hafnia_less_silica_eV": -1.688, "slab_gap_eV": 3.695, "highest_filled_state_shares": {"O": 0.9, "Si": 0.0, "Hf": 0.0, "Gd": 0.08, "La": 0.02}, "lowest_empty_state_shares": {"O": 0.15, "Si": 0.0, "Hf": 0.85, "Gd": 0.0, "La": 0.0}, "threshold_shift_V": 0.738, "largest_force_left_eV_per_angstrom": 0.137, "dopants": {"Gd": {"effective_coordination_number": 5.08, "oxygen_bond_angstrom": 2.272, "share_of_its_oxygens_on_Si": 0.63, "share_of_its_oxygens_on_Hf": 0.26}, "La": {"effective_coordination_number": 5.28, "oxygen_bond_angstrom": 2.432, "share_of_its_oxygens_on_Si": 0.67, "share_of_its_oxygens_on_Hf": 0.22}}, "Si_O_Si_bridges": 41, "oxygens_on_one_Si": 14, "O_O_bonds": 0}, "structure_from_the_learned_potentials": {"cell_angstrom": [10.5, 10.5, 29.0], "elements": "O O O O Si O O Si O O O Si O O Si O O Si O O O O O O O O O O Si O Si O Si O O Si O Si O O O O Si O Si O O Si O O Si Si Si O O Si O O O O O Si Si O Si Si O Si Si Si O O O O O O O O O O Hf Hf Hf Hf Hf O Hf O O Hf Hf O O O O O O O O Hf O O O Hf Hf O Hf O O Hf Hf O Hf O O Hf O O O O O O Hf O O Hf Hf Hf O O Hf Hf Hf O Hf O O O O O O O O O O Gd La O O La O O O O Gd La O O Gd La O O Gd O", "tags": "01000010101100001000110010110110011101110110101010101000111111100011011021212121222121112212122222112212122111122221211112211211211122221111122111111111111111111111", "positions_angstrom": [[1.927, 1.31, 7.53], [6.217, 9.905, 11.936], [3.949, 4.829, 5.758], [0.362, 1.265, 5.409], [1.901, 1.433, 5.897], [4.692, 8.739, 5.274], [3.373, 9.782, 11.533], [2.369, 4.428, 5.888], [3.732, 3.283, 14.34], [0.579, 6.617, 7.332], [10.023, 9.059, 9.605], [3.544, 4.829, 13.803], [9.398, 4.539, 7.109], [5.057, 4.369, 7.959], [8.849, 8.543, 5.954], [2.846, 0.21, 5.382], [0.543, 9.204, 12.068], [0.757, 1.27, 8.646], [10.086, 7.746, 5.233], [2.122, 8.178, 5.753], [7.391, 10.366, 14.31], [6.611, 5.526, 9.616], [7.41, 8.107, 5.321], [7.438, 3.297, 8.335], [5.408, 3.32, 10.311], [5.612, 6.641, 6.568], [4.516, 8.134, 9.629], [1.896, 8.191, 10.041], [5.364, 5.053, 6.528], [0.721, 3.864, 11.765], [4.042, 3.568, 11.149], [6.166, 9.104, 7.392], [8.04, 3.655, 6.858], [4.139, 4.755, 12.276], [0.492, 5.129, 9.463], [8.732, 8.261, 9.153], [9.86, 1.13, 7.841], [3.836, 1.858, 13.523], [3.656, 2.221, 11.949], [0.455, 2.62, 9.522], [2.357, 2.89, 5.335], [7.473, 9.025, 9.785], [7.8, 6.02, 13.575], [6.804, 4.389, 6.047], [1.214, 3.871, 10.248], [1.598, 4.3, 7.344], [7.452, 4.51, 13.972], [5.981, 8.136, 6.085], [7.782, 1.072, 10.683], [1.528, 5.65, 5.134], [6.762, 10.356, 10.45], [9.491, 1.085, 6.254], [6.173, 4.066, 9.09], [8.904, 10.156, 5.802], [3.611, 9.394, 7.58], [0.962, 7.053, 5.815], [1.914, 5.096, 13.879], [1.203, 0.312, 9.859], [8.813, 6.807, 9.891], [2.824, 3.912, 10.114], [8.513, 4.398, 11.011], [6.0, 10.244, 13.506], [3.379, 8.348, 10.808], [8.875, 8.168, 7.528], [4.966, 9.235, 8.471], [0.256, 5.11, 7.847], [3.123, 7.344, 12.084], [7.799, 5.786, 10.689], [3.306, 9.262, 5.981], [0.829, 9.353, 10.474], [5.498, 0.013, 9.385], [8.444, 2.309, 6.034], [2.695, 6.519, 23.804], [9.704, 3.555, 16.248], [2.69, 1.27, 23.807], [9.404, 6.398, 13.503], [6.192, 8.959, 23.863], [0.863, 5.62, 18.067], [4.44, 1.309, 21.853], [7.955, 5.458, 18.107], [9.693, 5.148, 22.333], [4.443, 2.562, 23.437], [0.944, 7.811, 23.435], [6.389, 4.084, 18.377], [7.941, 7.812, 23.434], [8.328, 3.045, 18.885], [0.91, 6.862, 19.692], [9.719, 0.454, 20.027], [7.942, 1.312, 21.852], [0.943, 2.561, 23.436], [2.49, 4.193, 18.381], [2.693, 8.959, 23.866], [7.975, 8.129, 18.139], [0.944, 4.033, 22.047], [0.939, 1.31, 21.851], [2.693, 3.71, 23.864], [9.691, 6.516, 23.805], [7.94, 6.561, 21.85], [5.944, 2.468, 19.54], [1.1, 1.335, 19.674], [6.191, 6.518, 23.805], [9.693, 3.707, 23.858], [2.672, 0.09, 20.241], [2.695, 10.398, 22.338], [9.67, 9.382, 18.148], [6.192, 1.269, 23.807], [6.192, 5.148, 22.334], [7.808, 0.14, 18.177], [9.719, 5.457, 20.138], [8.046, 6.759, 19.726], [4.427, 1.142, 19.737], [7.942, 9.284, 22.047], [6.193, 10.398, 22.337], [9.693, 8.956, 23.858], [6.193, 3.71, 23.862], [7.808, 1.372, 19.729], [4.44, 6.559, 21.848], [1.094, 0.146, 18.074], [0.639, 3.129, 18.947], [3.014, 2.374, 19.086], [9.736, 8.033, 19.909], [4.442, 4.032, 22.047], [4.442, 7.81, 23.435], [4.063, 5.966, 14.822], [4.449, 4.98, 18.322], [7.943, 2.562, 23.435], [6.298, 9.165, 18.61], [4.573, 6.59, 19.638], [4.443, 9.282, 22.048], [2.619, 5.403, 20.149], [9.688, 4.3, 18.067], [2.63, 9.2, 17.999], [9.694, 10.397, 22.335], [0.946, 9.284, 22.048], [2.693, 5.147, 22.334], [7.942, 4.034, 22.046], [6.203, 0.039, 20.239], [5.203, 7.624, 17.818], [6.269, 5.369, 20.186], [9.588, 2.184, 13.591], [4.922, 9.207, 14.176], [9.693, 1.265, 23.808], [0.942, 6.558, 21.85], [2.89, 7.85, 19.481], [6.329, 3.274, 16.67], [9.229, 2.503, 11.466], [0.93, 2.973, 14.681], [6.23, 7.885, 20.118], [0.862, 8.111, 17.97], [0.854, 6.489, 12.206], [9.675, 9.411, 16.222], [1.129, 7.767, 14.268], [7.248, 6.443, 12.066], [3.073, 8.323, 16.28], [5.287, 7.537, 15.567], [9.226, 8.808, 14.213], [2.604, 0.971, 14.073], [7.226, 7.174, 14.61], [1.843, 6.51, 15.854], [7.648, 2.526, 15.022], [5.337, 1.265, 13.739], [2.173, 4.223, 16.463], [2.67, 9.249, 13.491], [4.49, 10.279, 18.223]]}, "structure_after_r2SCAN": {"cell_angstrom": [10.5, 10.5, 29.0], "elements": "O O O O Si O O Si O O O Si O O Si O O Si O O O O O O O O O O Si O Si O Si O O Si O Si O O O O Si O Si O O Si O O Si Si Si O O Si O O O O O Si Si O Si Si O Si Si Si O O O O O O O O O O Hf Hf Hf Hf Hf O Hf O O Hf Hf O O O O O O O O Hf O O O Hf Hf O Hf O O Hf Hf O Hf O O Hf O O O O O O Hf O O Hf Hf Hf O O Hf Hf Hf O Hf O O O O O O O O O O Gd La O O La O O O O Gd La O O Gd La O O Gd O", "tags": "01000010101100001000110010110110011101110110101010101000111111100011011021212121222121112212122222112212122111122221211112211211211122221111122111111111111111111111", "positions_angstrom": [[1.927, 1.31, 7.53], [6.308, 9.853, 11.86], [3.949, 4.829, 5.758], [0.362, 1.265, 5.409], [1.901, 1.433, 5.897], [4.692, 8.739, 5.274], [3.431, 9.803, 11.526], [2.369, 4.428, 5.888], [3.917, 3.282, 14.217], [0.579, 6.617, 7.332], [10.053, 9.043, 9.615], [3.688, 4.814, 13.686], [9.398, 4.539, 7.109], [5.057, 4.369, 7.959], [8.849, 8.543, 5.954], [2.846, 0.21, 5.382], [0.561, 9.247, 12.073], [0.757, 1.27, 8.646], [10.086, 7.746, 5.233], [2.122, 8.178, 5.753], [7.517, 10.36, 14.197], [6.626, 5.533, 9.575], [7.41, 8.107, 5.321], [7.438, 3.297, 8.335], [5.472, 3.262, 10.266], [5.612, 6.641, 6.568], [4.545, 8.125, 9.616], [1.935, 8.219, 10.066], [5.364, 5.053, 6.528], [0.832, 3.846, 11.724], [4.098, 3.535, 11.063], [6.166, 9.104, 7.392], [8.04, 3.655, 6.858], [4.25, 4.749, 12.151], [0.547, 5.141, 9.46], [8.771, 8.241, 9.14], [9.86, 1.13, 7.841], [3.965, 1.851, 13.427], [3.69, 2.199, 11.865], [0.485, 2.648, 9.469], [2.357, 2.89, 5.335], [7.491, 8.977, 9.745], [7.952, 5.983, 13.458], [6.804, 4.389, 6.047], [1.286, 3.867, 10.196], [1.598, 4.3, 7.344], [7.628, 4.478, 13.878], [5.981, 8.136, 6.085], [7.829, 1.03, 10.572], [1.528, 5.65, 5.134], [6.799, 10.322, 10.375], [9.491, 1.085, 6.254], [6.189, 4.068, 9.068], [8.904, 10.156, 5.802], [3.611, 9.394, 7.58], [0.962, 7.053, 5.815], [2.067, 5.089, 13.75], [1.187, 0.343, 9.882], [8.868, 6.775, 9.843], [2.887, 3.889, 10.026], [8.557, 4.365, 10.907], [6.118, 10.242, 13.409], [3.44, 8.37, 10.811], [8.875, 8.168, 7.528], [4.966, 9.235, 8.471], [0.256, 5.11, 7.847], [3.23, 7.345, 12.07], [7.842, 5.76, 10.623], [3.306, 9.262, 5.981], [0.852, 9.37, 10.483], [5.51, 0.016, 9.361], [8.444, 2.309, 6.034], [2.928, 6.533, 23.493], [9.896, 3.515, 16.052], [2.923, 1.283, 23.496], [9.541, 6.361, 13.284], [6.425, 8.973, 23.551], [1.07, 5.602, 17.816], [4.672, 1.323, 21.541], [8.172, 5.452, 17.829], [9.926, 5.162, 22.021], [4.676, 2.576, 23.125], [1.177, 7.825, 23.123], [6.612, 4.074, 18.148], [8.174, 7.826, 23.123], [8.539, 3.064, 18.669], [1.128, 6.865, 19.408], [9.948, 0.44, 19.725], [8.175, 1.326, 21.54], [1.176, 2.575, 23.124], [2.703, 4.152, 18.14], [2.926, 8.973, 23.555], [8.184, 8.137, 17.863], [1.177, 4.047, 21.735], [1.172, 1.324, 21.539], [2.926, 3.724, 23.553], [9.924, 6.53, 23.493], [8.173, 6.575, 21.538], [6.17, 2.457, 19.297], [1.334, 1.327, 19.39], [6.424, 6.532, 23.493], [9.926, 3.721, 23.546], [2.909, 0.077, 19.944], [2.928, 10.412, 22.026], [9.886, 9.401, 17.891], [6.425, 1.283, 23.496], [6.425, 5.162, 22.022], [8.018, 0.139, 17.916], [9.935, 5.461, 19.86], [8.263, 6.764, 19.428], [4.656, 1.139, 19.439], [8.175, 9.298, 21.735], [6.426, 10.412, 22.025], [9.926, 8.97, 23.546], [6.426, 3.724, 23.55], [8.026, 1.37, 19.445], [4.673, 6.573, 21.536], [1.33, 0.134, 17.81], [0.854, 3.126, 18.726], [3.222, 2.341, 18.808], [9.953, 8.022, 19.619], [4.675, 4.046, 21.736], [4.675, 7.824, 23.123], [4.218, 5.927, 14.719], [4.666, 4.964, 18.08], [8.176, 2.576, 23.124], [6.517, 9.162, 18.356], [4.779, 6.585, 19.36], [4.676, 9.296, 21.736], [2.837, 5.405, 19.874], [9.902, 4.285, 17.846], [2.846, 9.206, 17.759], [9.927, 10.411, 22.023], [1.179, 9.298, 21.737], [2.926, 5.161, 22.023], [8.175, 4.048, 21.734], [6.427, 0.036, 19.948], [5.357, 7.63, 17.616], [6.494, 5.381, 19.903], [9.711, 2.063, 13.431], [5.046, 9.232, 14.098], [9.926, 1.279, 23.496], [1.174, 6.572, 21.539], [3.088, 7.834, 19.218], [6.478, 3.175, 16.5], [9.285, 2.446, 11.322], [1.066, 2.932, 14.457], [6.459, 7.884, 19.846], [1.079, 8.103, 17.688], [0.988, 6.45, 12.064], [9.896, 9.55, 15.989], [1.186, 7.728, 14.167], [7.284, 6.399, 12.001], [3.237, 8.371, 16.015], [5.481, 7.502, 15.376], [9.387, 8.811, 13.998], [2.743, 0.985, 14.032], [7.455, 7.161, 14.498], [1.975, 6.496, 15.726], [7.819, 2.442, 14.871], [5.473, 1.269, 13.591], [2.349, 4.129, 16.264], [2.769, 9.236, 13.539], [4.712, 10.27, 17.951]]}, "run_times": ["melt and quench of 2 cells with the learned potential PET-MAD, 64 runs (164 atoms): 2,233 to 5,214 s each on 4 vCPUs (AMD EPYC, Intel Xeon).", "r²SCAN relaxation in VASP, 128 runs (164 atoms): 1,324 to 6,794 s each on 16 vCPUs (AMD EPYC, Intel Xeon).", "HSE06 single point in VASP, 4 runs (164 atoms): 1,535 to 2,508 s each on 16 vCPUs (AMD EPYC)."]}